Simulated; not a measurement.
{"formula": "TiNbO4", "space_group": "Cmmm", "property": "band gap", "method": {"name": "HSE06, without phonons or spin–orbit coupling", "program": "dft", "known_error": "In our tests HSE06 and r²SCAN disagreed on which magnets are half-metals, as on Co₂MnSi and Co₂FeSi, and we have no test of one spin's gap against measurement."}, "notes": ["HSE06 exaggerates a metal's splitting of the spins, and can make a half-metal of one that really has no such gap, or no moments.", "The calculation keeps the crystal's symmetry, so it could miss a gap that needs orbitals or charges to order, or atoms to pair.", "Spin–orbit coupling, which is left out, can open a gap in a partly filled 4d or 5d shell.", "An atomic sphere holds only a third to three quarters of a 4d or 5d ion's spin.", "The remaining notes are on the crystal's structure and ground state.", "r²SCAN+U can choose the wrong magnetic order, or give one to a crystal that really has none.", "A U can give moments to a compound with one d electron that really has none, as it does the metal SrVO₃, and VO₂, whose ions really pair."], "caution": "The crystal's structure or ground state is in some doubt; see the notes after the results.", "values": {"band_gap_eV": 0.0, "gap_of_one_spin_eV": 3.86, "sizes_of_the_largest_moments_within_atomic_spheres_μB": {"Ti": 0.47, "Nb": 0.2}}, "structure": {"cell": {"a": 6.586, "b": 6.742, "c": 3.044}, "sites": [["Ti", "2a", 0, 0, 0], ["Nb", "2c", 0.5, 0, 0.5], ["O", "4h", 0.1956, 0, 0.5], ["O", "4i", 0, 0.3031, 0]], "relaxed_in": "r²SCAN+U (U = 1.4 eV on Ti)", "starting_structure": "a calculated one from the Materials Project"}, "ground_state": {"method": "r²SCAN+U", "program": "dft", "energy_above_hull_meV_per_atom": 22, "band_gap_eV": 0.0, "magnetic_order": "ferromagnetic"}, "notes_on_the_results": {"notes": ["It is a half-metal in HSE06: the minority spin has a gap of 3.86 eV, with the Fermi level about 3.6 eV above the gap's lower edge.", "In r²SCAN+U it isn't a half-metal.", "The remaining notes are on the crystal's structure and ground state.", "The crystal lies 22 meV per atom above another structure of this formula, one from Alexandria in space group C2/m.", "The crystal comes out as a metal with its U, which suits insulators: a U favours moments, and an order of charges or orbitals that would open a gap can be missed."]}, "run_times": {"this_property": ["HSE06 single point with band energies, 2 runs (6 atoms, 216 k-points, bands at 8 k-points, spin-polarised): 2.6 to 4.1 min each on 16 vCPUs (AMD EPYC).", "PBEsol+U single point, 6 runs (6 atoms, 45 k-points, spin-polarised): 5 to 6 s each on 4 vCPUs (AMD EPYC), summing to 35 s.", "PBEsol+U search for the lowest filling of the orbitals (6 atoms, 45 k-points, spin-polarised, light settings): 21 s on 4 vCPUs (AMD EPYC).", "Together these used 1.8 vCPU-hours."]}}